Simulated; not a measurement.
{"formula": "Ti2MoZn", "space_group": "P4/mmm", "property": "electric field gradients and quadrupole couplings", "method": {"name": "r²SCAN", "program": "dft", "known_error": "In our tests on 74 crystals, 83 quadrupole couplings of various elements lay typically 10% from the measured ones, and within 25% four times in five, though small ones can be far off."}, "notes": ["The gradients are for atoms at rest. Vzz is the tensor's principal value of largest size. A coupling is the size of eQVzz/h, for the isotope's tabulated quadrupole moment Q (Stone, IAEA, INDC(NDS)-0833, 2021)."], "caution": "Some of these results are doubtful; see the notes after them.", "values": {"sites": {"Ti": {"Vzz_1e21_V_per_m2": 2.75, "asymmetry": 0.22, "isotope": "49Ti", "quadrupole_coupling_size_MHz": 16.4, "highest_NQR_line_MHz": 3.5}, "Mo": {"Vzz_1e21_V_per_m2": -8.01, "asymmetry": 0.0, "isotope": "95Mo", "quadrupole_coupling_size_MHz": 4.26, "highest_NQR_line_MHz": 1.28}, "Zn": {"Vzz_1e21_V_per_m2": 0.89, "asymmetry": 0.0, "Vzz_axis": "along c", "isotope": "67Zn", "quadrupole_coupling_size_MHz": 2.63, "highest_NQR_line_MHz": 0.789}}}, "structure": {"cell": {"a": 4.299, "c": 3.329}, "sites": [["Ti", "2e", 0, 0.5, 0.5], ["Mo", "1a", 0, 0, 0], ["Zn", "1c", 0.5, 0.5, 0]], "relaxed_in": "r²SCAN", "starting_structure": "a calculated one from the Open Quantum Materials Database"}, "ground_state": {"method": "r²SCAN", "program": "dft", "energy_above_hull_meV_per_atom": 31, "magnetic_order": "none"}, "notes_on_the_results": {"notes": ["At Ti and Mo, a coarser mesh of k-points may change the gradient by up to a quarter, or by 0.04 × 10²¹ V/m² where it is small.", "The remaining notes are on the crystal's structure and ground state.", "The crystal lies 31 meV per atom above another structure of this formula, one from OQMD in space group P4/mmm too but with its atoms arranged differently."]}, "run_times": {"this_property": ["r²SCAN single point with electric field gradients (4 atoms, 15,548 k-points): 15 s on 16 vCPUs (Intel Xeon).", "r²SCAN single point with electric field gradients (4 atoms, 6,272 k-points): 40 s on 4 vCPUs (Intel Xeon).", "Together these used 6.7 vCPU-minutes."]}}